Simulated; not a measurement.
{"formula": "TaW", "space_group": "Fd-3m", "property": "surface energy and work function", "of": {"face": "(1 0 0)", "termination": "half a plane of TaW, with TaW at 1.61 Å beneath it as cut"}, "method": {"name": "r²SCAN on a slab", "program": "dft", "known_error": "In our r²SCAN tests, work functions were 0.2 eV too low on average and up to 0.7 (37 faces of 16 crystals), and five elements' mean surface energies within 21% of measurement; compounds' are untested."}, "notes": ["The surface stress is rough: in our test on one face of a metal, it went from 0.8 to 1.9 N/m with the mesh and the thickness.", "The cut leaves half of one plane on each side, and a face that ends in a whole plane can have very different values.", "The cut breaks 48.1 Ta–W (2.79 to 3.22 Å), 9.6 Ta–Ta (2.79 Å) and 9.6 W–W (2.79 Å) bonds per nm², for the two new faces together.", "The slab is bare and stoichiometric. A learned potential (PET-OMat) chose its cut and starting positions, from which r²SCAN relaxed it. A reconstruction may have been missed, and no other thickness was tried.", "The values leave out spin–orbit coupling."], "values": {"surface_energy_J_per_m2": 3.7, "work_function_eV": 3.7, "tensile_surface_stress_averaged_over_directions_N_per_m": 3.0, "outer_atoms_move_out_from_slab_middle_A": {"Ta": -0.17, "W": -0.3}}, "structure": {"origin_choice": 2, "cell": {"a": 6.449}, "sites": [["Ta", "8a", 0.125, 0.125, 0.125], ["W", "8b", 0.375, 0.375, 0.375]], "relaxed_in": "r²SCAN", "starting_structure": "an ordered model of a disordered alloy, made by putting other elements into a structure from the Materials Project or the Crystallography Open Database and relaxing it with the learned potential PET-OMat", "slab": {"atoms": 40, "thickness_A": 16.1, "surface_cell": {"a": 6.45, "b": 6.45, "gamma": 90.0}}}, "ground_state": {"method": "r²SCAN", "program": "dft", "energy_above_hull_meV_per_atom": 39, "magnetic_order": "none"}, "notes_on_the_results": {"notes": ["Another cut of this face gives 3.7 J/m².", "The remaining notes are on the crystal's structure and ground state.", "The crystal lies 39 meV per atom above another structure of this formula, one from OQMD in space group Imma."]}, "run_times": {"this_property": ["The learned potential PET-OMat, first guess at the structure, which DFT may not use (4 atoms): 13 s on 4 vCPUs (Intel Xeon).", "The learned potential PET-OMat, screening and relaxations of candidate slabs, 3 runs (at most 112 atoms): from 24 s (1 face) to 51 s (8 faces) on 16 vCPUs, summing to 1.7 min.", "r²SCAN relaxation in a fixed cell, 4 runs (cell with vacuum): from 10 s (16 atoms, 64 k-points, 6 steps) to 68 s (40 atoms, 36 k-points, 7 steps) on 16 vCPUs (AMD EPYC), summing to 2.1 min.", "r²SCAN single point, 3 runs (cell with vacuum): from 23 s (20 atoms, 144 k-points) to 56 s (40 atoms, 81 k-points) on 16 vCPUs (AMD EPYC), summing to 2.0 min.", "r²SCAN single point, 5 runs: from 17 s (4 atoms, 3,024 k-points) to 44 s (4 atoms, 3,132 k-points) on 4 vCPUs, summing to 2.6 min.", "Together these used 1.7 vCPU-hours.", "These runs were for 4 cuts of its faces together."]}}